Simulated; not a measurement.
{"formula": "NiCoSe6", "space_group": "P-1", "property": "relaxed structure and formation energy", "method": {"name": "r²SCAN", "program": "dft", "known_error": "On magnetic metals in our tests, it missed measured formation enthalpies by 0.08 eV per atom and volumes by 2% on average. Its competing phases and elements may have used any of our builds. Put on one zero, their energies agreed within 0.13 meV per atom in nine of ten, but about one magnetic run in fifty ended in another state."}, "notes": ["A learned potential took the relaxation's first steps, and DFT finished it. No distortion of lower symmetry was looked for, except any that an order of spins or orbitals brings, so the crystal may be unstable against one.", "The hull is built from a list of measured and predicted phases of these elements, in the same method. Most of those were relaxed by a learned potential and then loosely by DFT, which in a few left the potential's cell as it was.", "In our tests the cohesive energies of 22 transition metals missed by 0.4 eV per atom on average, and a compound carries its elements' errors in proportion.", "A label such as Se1 counts that element's sites, in the structure's order.", "The formation energy is relative to ferromagnetic fcc Ni, ferromagnetic fcc Co (lower in r²SCAN than its usual form) and trigonal Se.", "Our list of phases has no other structure of this formula, so none was compared.", "r²SCAN can give a metal moments that are too large, or that the real one lacks, and can choose the wrong order."], "caution": "Some of these results are doubtful; see the notes after them.", "values": {"formation_energy_eV_per_atom": -0.145, "energy_above_hull_meV_per_atom": 104, "cohesive_energy_eV_per_atom": 3.21, "band_gap_eV": 0.0, "states_at_fermi_level_per_eV_per_atom": 0.11, "unenhanced_sommerfeld_coefficient_mJ_per_K2_per_mol_of_atoms": 0.26, "density_g_per_cm3": 6.2, "volume_Å3_per_atom": 19.8, "magnetic_order": "antiferromagnetic", "kind_of_order_is_decided_in_this_method": true, "net_moment_μB_per_formula_unit": 0.0, "dimensions_of_bonding": 3, "is_polar": false, "nearest_neighbours_Å": {"Co–Se": 2.33, "Se–Se": 2.37, "Ni–Se": 2.39}, "neighbours": {"Ni": "6 Se (2 at 2.39, 2 at 2.41 and 2 at 2.68 Å) [NiSe₆ octahedron, uneven bonds, angles 81 to 99°]", "Co": "6 Se (2 at 2.33, 2 at 2.38 and 2 at 2.44 Å) [CoSe₆ octahedron, angles 86 to 94°]", "Se1": "1 Co at 2.33 Å, 1 Ni at 2.39 Å and 1 Se at 2.50 Å", "Se2": "1 Se at 2.42 Å, 1 Co at 2.44 Å and 1 Ni at 2.68 Å", "Se3": "1 Se at 2.37 Å, 1 Co at 2.38 Å and 1 Ni at 2.41 Å"}, "shortest_distances_of_other_pairs_Å": {"Ni–Co": 3.96}, "lowest_mixture_of_other_formulas": [{"formula": "Ni3CoSe8", "space_group": "C2/m", "share_of_atoms": 0.5, "formation_energy_eV_per_atom": -0.33, "structure_is_from": "Alexandria"}, {"formula": "CoSe2", "space_group": "Pnnm", "share_of_atoms": 0.25, "formation_energy_eV_per_atom": -0.335, "structure_is_from": "the Materials Project"}, {"formula": "Se", "share_of_atoms": 0.25}], "energy_above_that_mixture_meV_per_atom": 104}, "structure": {"cell": {"a": 5.748, "b": 5.83, "c": 6.115, "alpha": 63.43, "beta": 61.68, "gamma": 86.42}, "sites": [["Ni", "1a", 0, 0, 0], ["Co", "1e", 0.5, 0.5, 0], ["Se", "2i", 0.1952, 0.6854, 0.8523], ["Se", "2i", 0.2018, 0.4159, 0.4847], ["Se", "2i", 0.3147, 0.0771, 0.127]], "relaxed_in": "r²SCAN", "before_relaxation": {"source": "a calculated one from the Alexandria database", "space_group": "P-1", "cell": {"a": 5.802, "b": 5.873, "c": 6.043, "alpha": 61.95, "beta": 61.94, "gamma": 86.53}, "sites": [["Ni", "1a", 0, 0, 0], ["Co", "1e", 0.5, 0.5, 0], ["Se", "2i", 0.2002, 0.6934, 0.8439], ["Se", "2i", 0.2026, 0.4131, 0.4933], ["Se", "2i", 0.3122, 0.0756, 0.1312]]}}, "notes_on_the_results": {"notes": ["The states at the Fermi level are averaged over about 0.1 eV. Its bands overlap so little that this average may be what gives it most of them, so they and the Sommerfeld coefficient are only rough.", "Through its 6 Se, Ni shares corners with 6 Co. Through its 6 Se, Co shares corners with 6 Ni.", "It has no gap, as the valence and conduction bands overlap, by at least 0.14 eV.", "Its bands, in r²SCAN, touch or overlap only slightly, and that functional can close a real gap."]}, "run_times": {"relaxation_and_ground_state": ["The learned potential PET-OMat, first guess at the structure, which DFT may not use (8 atoms): 7 s on 4 vCPUs (Intel Xeon).", "r²SCAN single point (8 atoms, 4×4×4 k-mesh, spin-polarised): 20 s on 4 vCPUs (AMD EPYC).", "r²SCAN single point, 21 runs: from 9 s (8 atoms, 294 k-points, light settings) to 56 s (16 atoms, 324 k-points, spin-polarised) on 16 vCPUs (AMD EPYC), summing to 8.9 min.", "r²SCAN relaxation, 2 runs (spin-polarised): 52 s (8 atoms, 294 k-points, 7 steps) and 72 s (16 atoms, 324 k-points, 4 steps) on 16 vCPUs (AMD EPYC).", "r²SCAN single point with band energies, 3 runs (16 atoms, 324 k-points, spin-polarised): from 64 s (bands at 30 k-points) to 2.1 min (bands at 379 k-points) on 16 vCPUs (AMD EPYC), summing to 4.7 min.", "Together these used 4.2 vCPU-hours."]}}